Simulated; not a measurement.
{"formula": "Nd2US5", "space_group": "Pnma", "property": "dielectric response", "method": {"name": "r²SCAN+U (U = 1 eV on uranium) finite displacements for the vibrations and the Born charges, by forces and Berry phases, and PBEsol+U (U = 4 eV on uranium) perturbation theory for the electronic permittivity, at 0 K, in its magnetic order", "program": "our DFT code", "known_error": "In our tests on magnetic insulators, nearly all with a U, PBEsol's electronic permittivity on its own structures was typically 17% above the measured one (17 crystals, whose mean errors ran from 5 to 40%), and in CrN, where it stood in as it does here, both permittivities were about 35% above those of one measured film, but no tested crystal had 4f in the core."}, "notes": ["The indices and the reflectance, at normal incidence, hold well below the gap and above the vibrations, and the polarisability is by Clausius and Mossotti's relation. A single permittivity is a mean over directions, and the single index and the reflectance follow from the mean electronic permittivity. The principal indices are listed lowest first, and the birefringence is their spread.", "Tensors have x along a and y in the plane of a and b, and a Born tensor is that of the atom at its site's listed position, with a row for each direction of the field. An element's sites are numbered in the structure's order.", "The listed frequencies are harmonic, at Γ and transverse, with each degenerate set given once. Stability away from Γ wasn't calculated.", "The remaining notes are on the crystal's structure and ground state.", "Nd is calculated as trivalent, with its 4f electrons held in the core, so their moment and levels are left out. Its PAW file is pslibrary's, regenerated with an added f projector that was set by agreement with VASP.", "A partly filled 5f shell has several states in r²SCAN, and a calculation can end in one that is up to 0.1 eV per atom above the lowest, with another gap and another ranking of the magnetic orders.", "The ground state's moments on uranium are the spins alone, without the orbital moments that spin–orbit coupling brings. The real moments on uranium, and their order, may be quite different, or they may vanish.", "r²SCAN puts the filled 5f levels of uranium too high and the empty ones too low, so the real gap may be much wider than r²SCAN's.", "The ground state's band edges weren't searched for again with spin–orbit coupling, so its gap with that may be too wide. The ground state's two gaps alone don't show whether spin–orbit coupling has inverted the bands.", "With spin–orbit coupling a gap in r²SCAN is usually too narrow, unless the bands are inverted, so it needn't be nearer the real one than the gap without.", "The ground state's values with spin–orbit coupling are our DFT code's without it, plus the changes that VASP finds in r²SCAN, since our DFT code can't add it with our PAW files that hold 4f electrons in the core.", "r²SCAN can choose the wrong magnetic order, or give one to a crystal that really has none."], "caution": "Some of these results are doubtful; see the notes after them.", "values": {"static_permittivity": 20.3, "electronic_permittivity": 8.95, "ionic_permittivity": 11.3, "refractive_index": 2.99, "principal_refractive_indices": [2.958, 2.983, 3.035], "birefringence": 0.077, "reflectance_below_the_gap": 0.249, "electronic_polarisability_Å3_per_formula_unit": 31.9, "static_permittivity_tensor": [[20.4, 0, 0], [0, 21.6, 0], [0, 0, 18.9]], "electronic_permittivity_tensor": [[8.9, 0, 0], [0, 9.21, 0], [0, 0, 8.75]], "born_charges_e": [{"site": "Nd", "mean": 4.1, "tensor": [[4.08, 0.08, 0.26], [-0.17, 4.15, -0.41], [0.04, -0.36, 4.06]]}, {"site": "U", "mean": 5.27, "tensor": [[5.16, 0, 0.15], [0, 6.1, 0], [-0.04, 0, 4.55]]}, {"site": "S1", "mean": -2.66, "tensor": [[-3.0, 0, -0.09], [0, -2.68, 0], [0.04, 0, -2.29]]}, {"site": "S2", "mean": -2.62, "tensor": [[-2.42, 0, 0.29], [0, -2.46, 0], [0.34, 0, -2.98]]}, {"site": "S3", "mean": -2.71, "tensor": [[-2.83, 0, 0.19], [0, -2.8, 0], [-0.11, 0, -2.5]]}, {"site": "S4", "mean": -2.74, "tensor": [[-2.53, 0.03, -0.64], [0.05, -3.23, 0.17], [-0.57, 0.33, -2.45]]}], "infrared_active_frequencies_cm-1": [66, 67, 75, 88, 99, 106, 109, 114, 128, 129, 158, 165, 170, 176, 180, 185, 192, 196, 201, 204, 208, 224, 225, 231, 234, 240, 252, 259, 266, 267, 280, 304, 315, 329, 335], "permittivity_that_each_adds": [0.0, 0.2, 0.28, 0.03, 0.07, 0.06, 0.0, 0.11, 0.04, 0.13, 0.03, 0.89, 0.96, 1.55, 1.99, 0.03, 0.45, 1.27, 0.24, 0.59, 0.97, 0.26, 0.25, 0.06, 0.03, 0.05, 0.12, 0.31, 0.2, 0.04, 0.03, 0.02, 0.05, 0.0, 0.01], "other_optical_frequencies_cm-1": [60, 61, 61, 63, 66, 68, 75, 77, 82, 83, 86, 90, 95, 96, 97, 105, 108, 116, 125, 129, 134, 146, 148, 154, 157, 168, 176, 177, 183, 186, 186, 191, 197, 197, 207, 208, 213, 221, 224, 233, 237, 238, 238, 241, 249, 256, 261, 263, 274, 274, 280, 282, 291, 294, 299, 305, 315, 327], "highest_polar_longitudinal_frequency_cm-1": 337}, "structure": {"cell": {"a": 11.917, "b": 8.148, "c": 7.543}, "sites": [["Nd", "8d", 0.177, 0, 0.0215], ["U", "4c", 0.0102, 0.25, 0.5726], ["S", "4c", 0.0009, 0.25, 0.9561], ["S", "4c", 0.1856, 0.25, 0.3297], ["S", "4c", 0.2861, 0.25, 0.8026], ["S", "8d", 0.0959, 0.5411, 0.661]], "relaxed_in": "r²SCAN", "starting_structure": "a calculated one from the Materials Project"}, "ground_state": {"method": "r²SCAN", "program": "our DFT code", "energy_above_hull_meV_per_atom": 0, "magnetic_order_without_4f_moments": "ferromagnetic", "kind_of_order_is_decided_in_this_method": false}, "notes_on_the_results": {"notes": ["In r²SCAN the gap is under 0.3 eV, so the crystal was relaxed again in r²SCAN+U, with a U of 1 eV on uranium. These results are for that crystal, and the structure that is given is the one from which it began. The new cell is 0.4% larger, and its gap on the k-mesh is 0.77 eV.", "Perturbation theory here doesn't take r²SCAN with spin, so the electronic permittivity is PBEsol+U's, on the same structure. HSE06 gave no electronic permittivity. One of its runs stopped before its end. So PBEsol stood in for HSE06, with a U of 4 eV on uranium. In our tests PBEsol+U's value was 8 to 34% above HSE06's in seven magnets, and 81% in one with a narrow gap, so it doesn't compare well with another crystal's in HSE06.", "Of the 11.3 that the ions add to the mean permittivity, 1.99 comes from the vibration at 180 cm⁻¹ (kinetic energy 85% S and 12% Nd), 1.55 from that at 176 cm⁻¹ (86% S and 11% Nd) and 1.27 from that at 196 cm⁻¹ (92% S). The lowest vibration that adds 0.1 or more is at 67 cm⁻¹ (55% U and 36% Nd), and adds 0.20. The polar vibrations' mean frequency, weighted by what each adds and taken over inverse squares, is 164 cm⁻¹.", "The lowest optical vibration's kinetic energy is 60% Nd, 29% U and 11% S, and the highest one's 100% S.", "Spin–orbit coupling more than halves the gap in r²SCAN, so these values, which leave it out, may be far off.", "With so narrow a gap the electronic permittivity can be far off.", "The structure's symmetry forbids piezoelectricity.", "A comparison in PBEsol, with a U of 4 eV on uranium, on the crystal relaxed again, gave no result. The electrons, or their response, did not reach self-consistency. That relaxation, and any run in PBEsol with phonons or Berry phases, count in this record's times, but not in its values.", "The remaining notes are on the crystal's structure and ground state.", "The magnetic order is undecided, since the lowest states are too close to rank with confidence.", "The gap depends on the order: in r²SCAN and on the same k-points, another state, with opposed spins and no net moment, has a gap that is 0.10 eV wider."]}, "run_times": {"this_property": ["Our DFT code, r²SCAN+U single point, 4 runs (32 atoms, spin-polarised): from 68 s (18 k-points) to 3.8 min (72 k-points) on 16 vCPUs (Intel Xeon), summing to 9.7 min.", "Our DFT code, r²SCAN+U search for the lowest filling of the orbitals (32 atoms, 4 k-points, spin-polarised, light settings): 1.7 min on 4 vCPUs (Intel Xeon).", "Our DFT code, r²SCAN+U relaxation (32 atoms, 24 k-points, spin-polarised, 6 steps): 5.2 min on 16 vCPUs (Intel Xeon).", "Our DFT code, r²SCAN+U single point with band energies, 2 runs (32 atoms, 72 k-points, spin-polarised): 55 s (bands at 4 k-points) and 3.6 min (bands at 66 k-points) on 16 vCPUs.", "Our DFT code, r²SCAN+U finite-difference Γ-point phonons with their ground state (32 atoms, 72 k-points, spin-polarised): 81 min on 16 vCPUs (AMD EPYC).", "Our DFT code, r²SCAN+U single point with Berry-phase polarisation (32 atoms, 100 k-points, spin-polarised): 3.2 min on 16 vCPUs (AMD EPYC).", "Our DFT code, r²SCAN+U single point with Berry-phase polarisation, 28 runs (32 atoms, 100 k-points, spin-polarised): 6.9 to 19 min each on 32 vCPUs (Intel Xeon), summing to 5.4 h.", "Our DFT code, HSE06 single point (32 atoms, 18 k-points, spin-polarised): 1.9 h on 16 vCPUs (Intel Xeon).", "Our DFT code, HSE06 DFPT permittivity and Born charges with their ground state, unfinished (32 atoms, 18 k-points, spin-polarised): 10 h on 32 vCPUs (Intel Xeon).", "Our DFT code, PBEsol+U single point, 2 runs (32 atoms, 18 k-points, spin-polarised): 2.5 to 3.8 min each on 4 vCPUs (Intel Xeon).", "Our DFT code, PBEsol+U single point, 3 runs (32 atoms, spin-polarised): from 61 s (72 k-points) to 1.9 min (64 k-points) on 16 vCPUs (Intel Xeon), summing to 4.5 min.", "Our DFT code, PBEsol+U search for the lowest filling of the orbitals (32 atoms, 4 k-points, spin-polarised, light settings): 4.1 min on 4 vCPUs (Intel Xeon).", "Our DFT code, PBEsol+U single point with band energies, 4 runs (32 atoms, 72 k-points, spin-polarised): from 25 s (bands at 5 k-points) to 3.5 min (bands at 72 k-points) on 16 vCPUs, summing to 5.8 min.", "Our DFT code, PBEsol+U DFPT permittivity and Born charges with their ground state (32 atoms, 36 k-points, 144-point k-mesh for the field's response in a reduced basis, spin-polarised): 8.0 min on 32 vCPUs (AMD EPYC).", "Our DFT code, PBEsol+U relaxation, 2 runs (32 atoms, spin-polarised): 1.9 min (36 k-points, 2 steps) and 6.5 min (18 k-points, 7 steps) on 16 vCPUs (Intel Xeon).", "Our DFT code, PBEsol+U DFPT Γ-point phonons, permittivity and Born charges with their ground state, with its SCF unconverged, 2 runs (32 atoms, 36 k-points, spin-polarised): 46 to 55 min each on 16 vCPUs (Intel Xeon).", "Together these used 587 vCPU-hours."]}}